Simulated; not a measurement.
{"formula": "Cu2Zn", "space_group": "Cmcm", "property": "electric field gradients and quadrupole couplings", "method": {"name": "r²SCAN", "program": "dft", "known_error": "In our tests on 74 crystals, 83 quadrupole couplings of various elements lay typically 10% from the measured ones, and within 25% four times in five, though small ones can be far off."}, "caution": "Some of these results are doubtful; see the notes after them.", "values": {"sites": null}, "structure": {"cell": {"a": 7.711, "b": 4.446, "c": 4.224}, "sites": [["Cu", "8g", 0.1681, 0.1685, 0.25], ["Zn", "4c", 0, 0.6759, 0.25]], "relaxed_in": "r²SCAN", "starting_structure": "a calculated one from the Alexandria database"}, "ground_state": {"method": "r²SCAN", "program": "dft", "energy_above_hull_meV_per_atom": 5, "magnetic_order": "none"}, "notes_on_the_results": {"notes": ["The gradients are for atoms at rest. Vzz is the tensor's principal value of largest size, in 10²¹ V/m², and η its asymmetry. C_Q is the size of eQVzz/h, for ⁶³Cu, which has spin 3/2 and Q = −220 mb (Stone, IAEA, INDC(NDS)-0833, 2021). None is given as a value, since a gradient at Cu didn't settle.", "The gradient at Cu didn't settle, since its Vzz of about +0.45 changes by 0.11 on a coarser mesh of k-points.", "Vzz at other sites: Zn −0.86.", "At another element's site that isn't called unsure, a coarser mesh of k-points may change the gradient by up to a quarter, or by 0.04 × 10²¹ V/m² where it is small."]}, "run_times": {"this_property": ["r²SCAN single point with electric field gradients (6 atoms, 5,488 k-points): 19 s on 16 vCPUs (AMD EPYC).", "r²SCAN single point with electric field gradients (6 atoms, 2,548 k-points): 36 s on 4 vCPUs (AMD EPYC).", "Together these used 7.5 vCPU-minutes."]}}